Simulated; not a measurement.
{"formula": "GdMnSi", "space_group": "P4/nmm", "property": "relaxed structure and formation energy", "method": {"name": "r²SCAN", "program": "dft", "known_error": "On magnetic metals in our tests, it missed measured formation enthalpies by 0.08 eV per atom and volumes by 2% on average. Its competing phases and elements may have used one too. Put on one zero, their energies agreed within 0.13 meV per atom in nine of ten, but about one magnetic run in fifty ended in another state."}, "notes": ["The hull is built from a list of measured and predicted phases of these elements, in the same method. Most of those were relaxed by a learned potential and then loosely by DFT, which in a few left the potential's cell as it was.", "In our tests the cohesive energies of 22 transition metals missed by 0.4 eV per atom on average, and a compound carries its elements' errors in proportion.", "The states at the Fermi level are averaged over about 0.1 eV.", "r²SCAN can give a metal moments that are too large, or that the real one lacks, and can choose the wrong order.", "r²SCAN's large moments on Mn made several metals' volumes over 5% too large in our tests."], "caution": "Some of these results are doubtful; see the notes after them.", "values": {"formation_energy_eV_per_atom": -0.654, "energy_above_hull_meV_per_atom": 0, "cohesive_energy_eV_per_atom": 4.63, "band_gap_eV": 0.0, "states_at_fermi_level_per_eV_per_atom": 0.37, "unenhanced_sommerfeld_coefficient_mJ_per_K2_per_mol_of_atoms": 0.88, "density_g_per_cm3": 6.74, "volume_Å3_per_atom": 19.74, "magnetic_order": "ferrimagnetic", "kind_of_order_is_decided_in_this_method": false, "net_moment_μB_per_formula_unit": 7.86, "dimensions_of_bonding": 3, "is_polar": false, "nearest_neighbours_Å": {"Mn–Si": 2.55, "Gd–Si": 3.0}, "neighbours": {"Gd": "5 Si (4 at 3.00 and 1 at 3.23 Å), 4 Mn at 3.21 Å and 4 Gd at 3.66 Å", "Mn": "4 Si at 2.55 Å, 4 Mn at 2.85 Å and 4 Gd at 3.21 Å", "Si": "4 Mn at 2.55 Å and 5 Gd (4 at 3.00 and 1 at 3.23 Å)"}, "lowest_mixture_of_other_formulas": [{"formula": "Gd2MnSi2", "space_group": "C2/m", "share_of_atoms": 0.833, "formation_energy_eV_per_atom": -0.74, "structure_is_by_analogy": true}, {"formula": "Mn", "share_of_atoms": 0.167}], "energy_above_that_mixture_meV_per_atom": -37}, "measured": ["The measured magnetic order is ferrimagnetic (quoted by Malaman et al., Journal of Alloys and Compounds, 1994).", "The measured Curie temperature is 316 K, from magnetisation against temperature, on a polycrystal (Nikitin et al., Acta Physica Polonica A, 1997).", "A real order can be non-collinear, or repeat over a longer distance than any of the few arrangements that are calculated.", "Measured: saturation moment per atom 1.667 μB (magnetisation).", "Measured: saturation moment per atom 1.7 μB (PbFCl type, 77 K, magnetisation)."], "structure": {"origin_choice": 2, "cell": {"a": 4.033, "c": 7.279}, "sites": [["Gd", "2c", 0.25, 0.25, 0.3427], ["Mn", "2a", 0.75, 0.25, 0], ["Si", "2c", 0.25, 0.25, 0.7867]], "relaxed_in": "r²SCAN", "before_relaxation": {"source": "a calculated one from the Materials Project", "space_group": "P4/nmm", "origin_choice": 2, "cell": {"a": 4.022, "c": 7.311}, "sites": [["Gd", "2c", 0.25, 0.25, 0.3431], ["Mn", "2a", 0.75, 0.25, 0], ["Si", "2c", 0.25, 0.25, 0.7878]]}}, "notes_on_the_results": {"notes": ["DFT reaches this structure both by itself and after a learned potential has taken the relaxation's first steps. No distortion of lower symmetry was looked for, except any that an order of spins or orbitals brings, so the crystal may be unstable against one.", "The formation energy is relative to ferromagnetic hcp Gd, antiferromagnetic δ-Mn (lower in r²SCAN than its usual form) and diamond Si.", "Learned potentials relaxed some other structures of this formula and put them higher, and DFT didn't calculate them, so one may still be lower. The nearest is in space group Pnma, and is estimated to lie about 35 meV per atom higher.", "The relaxed crystal is itself among the listed phases, one from the Materials Project, and the Materials Project or the COD lists a sample in its space group.", "The magnetic order is undecided, since the lowest states are too close to rank with confidence."]}, "run_times": {"relaxation_and_ground_state": ["r²SCAN single point, 39 runs (spin-polarised): from 9 s (6 atoms, 72 k-points) to 36 s (6 atoms, 784 k-points) on 4 vCPUs (AMD EPYC), summing to 12 min.", "r²SCAN single point, 19 runs (12 atoms, spin-polarised): from 8 s (196 k-points, light settings) to 23 s (192 k-points, light settings) on 16 vCPUs (AMD EPYC), summing to 4.2 min.", "r²SCAN relaxation, 9 runs (spin-polarised): from 11 s (6 atoms, 405 k-points, 5 steps) to 40 s (12 atoms, 245 k-points, 7 steps) on 16 vCPUs (AMD EPYC), summing to 3.0 min.", "r²SCAN relaxation (6 atoms, 128 k-points, spin-polarised, 5 steps): 21 s on 4 vCPUs (AMD EPYC).", "r²SCAN single point with band energies (6 atoms, 784 k-points, bands at 175 k-points, spin-polarised): 18 s on 16 vCPUs (AMD EPYC).", "Together these used 2.8 vCPU-hours."]}}